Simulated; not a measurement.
{"formula": "GeV4S8", "space_group": "F-43m", "property": "refractive index and optical absorption", "method": {"name": "r²SCAN by independent particles, moved to HSE06's gap, without excitons, local fields, phonons or spin–orbit coupling", "program": "dft", "known_error": "We have no test on magnets, and in our tests on 54 other crystals with direct gaps over 1.2 eV, it missed the refractive index measured below the gap by 3% on average."}, "notes": ["HSE06 can open a false gap in a magnetic chalcogenide, pnictide or intermetallic compound of V, Cr, Fe, Co or Ni that is really a metal, or make a real gap far too wide: in one of our tests three times the measured one.", "The onsets share the error of HSE06's gap. In our tests on 44 magnetic insulators of 3d metals, HSE06 missed the measured gap, mostly an edge of absorption, by 0.7 eV on average, and was usually too wide.", "The remaining notes are on the crystal's structure and ground state.", "r²SCAN can choose the wrong magnetic order, or give one to a crystal that really has none."], "caution": "Some of these results are doubtful; see the notes after them.", "structure": {"cell": {"a": 9.794}, "sites": [["Ge", "4a", 0, 0, 0], ["V", "16e", 0.3925, 0.3925, 0.3925], ["S", "16e", 0.134, 0.134, 0.134], ["S", "16e", 0.6261, 0.6261, 0.6261]], "relaxed_in": "r²SCAN", "starting_structure": "a calculated one from the Materials Project"}, "values": {"refractive_index_at_long_wavelengths": 3.39, "electronic_permittivity": 11.5, "refractive_index_at_589_nm": 3.29, "abbe_number": null, "onset_of_direct_absorption_at_1_per_μm_eV": 1.21, "onset_above_band_gap_eV": 0.18, "onset_of_direct_absorption_at_10_per_μm_eV": 1.38, "direct_absorption_at_589_nm_per_μm": 10, "efficiency_of_an_ideal_solar_cell_0.5_μm_thick_by_direct_absorption_percent": 27.6}, "measured": ["Measured: electronic permittivity 12.6 (cubic lacunar spinel, single crystal, 100 K, infrared reflectivity)."], "ground_state": {"method": "r²SCAN", "program": "dft", "energy_above_hull_meV_per_atom": 4, "magnetic_order": "antiferromagnetic", "kind_of_order_is_decided_in_this_method": false}, "notes_on_the_results": {"notes": ["Every transition is moved up by 0.82 eV, which makes the least direct gap 1.04 eV, as in HSE06. That is also its band gap, to within 0.02 eV.", "The transition across r²SCAN's least direct gap is forbidden or nearly so: its Kane energy 2|p|²/m is under 0.01 eV. The first transition at that point whose mean Kane energy is 1 eV or more lies 1.80 eV higher.", "The polarisations' onsets lie close together: their spread, from where one reaches 1 per μm to where all do, is 0.05 eV.", "Up to 8 eV, the mean ε₂, smoothed, has peaks of 10 at 1.6 eV, 10 at 2.7 eV, 8.2 at 3.8 eV and 12 at 5.3 eV.", "Light of 589 nm lies above the direct gap, so the index there is the real part of a complex one, which we haven't tested and which can change fast with the wavelength. The mean index rises by 0.7876 from 656 to 486 nm, for an Abbe number of 2.9, which doesn't count, since the crystal absorbs at or near those wavelengths.", "Sunlight (AM1.5G) offers 46.8 mA/cm² above the band gap of 1.03 eV, of which a film 500 nm thick on a mirror, with no reflection at its front, absorbs 40.9. With only the radiative loss of a perfect absorber with that gap, a film's efficiency would be 27.6%. That is as uncertain as the absorption near the edge.", "The shift exceeds the gap that it corrects, so the strength of the absorption near the edge is uncertain. Where that absorption is strong, the index is uncertain too, even at long wavelengths. In a magnet one shift for all transitions is crude, and those within an ion's own shell, which colour many such crystals, are missing. Its magnetic order, with its orbitals, has less symmetry than the given structure, and so adds to any difference between polarisations. Domains, or warmth, would average that part out.", "The order of its spins splits polarisations that the given structure makes alike, so the spread of the onsets is unsure, and the birefringence may owe something to that order.", "The remaining notes are on the crystal's structure and ground state.", "The magnetic order is undecided, since the states that were compared may fill their orbitals differently.", "In its magnetic order, a distortion strains the crystal by up to 0.9% and shifts atoms by up to 0.03 Å, which is averaged out in the structure that is given.", "Calculated moments can open a gap as narrow as this crystal's in one that is really a metal, as r²SCAN's do in TaSe₂, though a real gap may also be wider."]}, "run_times": {"this_property": ["HSE06 single point with band energies (26 atoms, 3×3×3 k-mesh, bands at 4 k-points, spin-polarised): 4.8 min on 16 vCPUs (AMD EPYC).", "HSE06 single point with band energies (26 atoms, 3×3×3 k-mesh, bands at 4 k-points, spin-polarised): 5.8 min on 32 vCPUs (AMD EPYC).", "PBEsol+U single point, 4 runs (26 atoms, 8 k-points, spin-polarised): 14 to 32 s each on 4 vCPUs, summing to 89 s.", "PBEsol+U search for the lowest filling of the orbitals (26 atoms, 8 k-points, spin-polarised, light settings): 4.0 min on 4 vCPUs (AMD EPYC).", "r²SCAN single point with independent-particle optics, 2 runs (26 atoms, 108 k-points, spin-polarised): 2.3 min (1 k-point for the optics, 71 empty bands) and 26 min (133 empty bands) on 16 vCPUs (Intel Xeon).", "Together these used 12 vCPU-hours."]}}